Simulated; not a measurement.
{"formula": "Rb6InP3S14", "space_group": "C2/c", "property": "point defect", "of": {"defect": "P vacancy", "site": ["P", "4e", 0, 0.943, 0.25]}, "method": {"name": "HSE06 supercell at one k-point, with the atoms held where r²SCAN+rVV10 left them after a search in PBEsol, and corrected for its size", "program": "VASP 6.6.1, with our DFT code for the band gap and the permittivities, and pydefect 0.10.1 for the correction", "known_error": "This sort of defect wasn't checked systematically, but donors' levels deeper than 0.1 eV were 0.3 eV from measured ones on average, and anion vacancies' 0.5 eV; it binds localised holes less deeply than our study in r²SCAN, by up to 2 eV in the widest gaps."}, "notes": ["Charges from +3 to −1 were calculated, in a supercell of 48 atoms whose images lie 11.0 Å apart. There, at one mean-value k-point, away from Γ, VASP relaxed 16 defect structures with PBEsol, and then, with r²SCAN+rVV10, the best at each charge that the defect held. A relaxation stops, often at its first step in the second functional, once it is predicted to gain under 4 meV more in the first or 8 meV in the second, and that gain is counted. One that runs out of steps may have up to 50 meV left. The size correction (after Kumagai and Oba) uses a static permittivity of 6.1 to 8.3 by axis. Of two sites it is on the one that is lowest at a charge of +1, by 0.07 eV in PBEsol. Its other charges were started only there, and on another site its levels may differ.", "Only the nearest neighbours are listed, so longer bonds may be left out.", "The remaining notes are on the crystal's structure and ground state.", "The gap in r²SCAN+rVV10 is typically 20 to 30% too narrow, by our tests."], "caution": "Some of these results are doubtful; see the notes after them.", "values": {"host_band_gap_eV": 3.06, "stable_charges": [1, -1], "further_charges_may_be_stable": true, "transition_levels": [{"charges": "+1/-1", "above_valence_band_eV": 1.59, "below_conduction_band_eV": 1.47}]}, "structure": {"cell": {"a": 19.552, "b": 10.961, "c": 12.952, "beta": 107.24}, "sites": [["Rb", "8f", 0.0932, 0.118, 0.0877], ["Rb", "8f", 0.1171, 0.3183, 0.4891], ["Rb", "8f", 0.215, 0.1143, 0.852], ["In", "4e", 0, 0.632, 0.25], ["P", "4e", 0, 0.943, 0.25], ["P", "8f", 0.1938, 0.4678, 0.8294], ["S", "8f", 0.0435, 0.1756, 0.66], ["S", "8f", 0.0428, 0.4803, 0.1288], ["S", "8f", 0.075, 0.0473, 0.3519], ["S", "8f", 0.1257, 0.3921, 0.239], ["S", "8f", 0.1302, 0.3747, 0.9052], ["S", "8f", 0.2325, 0.3621, 0.7343], ["S", "8f", 0.233, 0.0707, 0.5667]], "relaxed_in": "r²SCAN+rVV10", "starting_structure": "a measured one from the Crystallography Open Database"}, "ground_state": {"method": "r²SCAN+rVV10", "program": "our DFT code", "energy_above_hull_meV_per_atom": 0, "magnetic_order": "none"}, "notes_on_the_results": {"notes": ["VASP then ran HSE06 on four of the defect's structures and on the perfect cell, with the atoms held. Those are the states that were stable in r²SCAN or might become so, and the hybrid hasn't tested any other charge. The valence-band top is the perfect cell's highest level, moved by r²SCAN's step from its k-point to the true top, and the gap of 3.1 eV is HSE06's by our DFT code.", "As the Fermi level rises through the gap, the defect's charge seems to go from +1 to −1. (+1/−1) lies 1.59 eV above the valence-band top and 1.47 eV below the conduction-band bottom. It takes more than one electron at once (negative U), and there the charge 0 lies 0.19 eV higher.", "Counting from the valence-band top, the study from r²SCAN+rVV10's energies, in the same gap, has (+1/0) unsettled at 1.08 eV; (0/−1) at 1.85 eV. That study's energy at a charge of 0 isn't plain r²SCAN's, whose self-interaction tends to spread a carrier. The trapped hole's energy is taken from its orbital, as calculated in the same structure without that carrier.", "At a charge of +1, one S atom nearby moves 1.4 Å towards the site, and then has 2 S at 2.05 to 2.07 Å, while one other S atom moves 1.4 Å towards the site, and 4 atoms have between them formed 3 S–S bonds of 2.05 to 2.07 Å. At a charge of −1, one S atom nearby moves 1.7 Å, and then has 1 S at 2.07 Å, while one other S atom moves 0.9 Å, and 3 atoms have between them formed 2 S–S bonds of 2.07 Å.", "With self-interaction taken out, the study in r²SCAN traps a hole 1.85 eV from the valence-band top, at a charge of 0. Methods can differ by half an eV or more on such a carrier, even on one structure.", "The study in r²SCAN has these doubts, which the hybrid hasn't tested. A separate search, for the crystal's doping limits, found this defect lower, with a formation energy at the valence-band top of 5.42 eV at a charge of −2 and 8.30 eV at −3, though perhaps on another site. So a stable charge or a level may be missing or wrong here.", "HSE06 often makes so wide a gap too narrow, by a few tenths of an eV or, in the widest, by over 2 eV, so levels may lie further from one edge or both than is given, and one just inside the true gap may be missed."]}, "run_times": {"this_property": ["Our DFT code, r²SCAN single point, 2 runs (48 atoms): 12 s (15 k-points) and 24 s (30 k-points) on 16 vCPUs (AMD EPYC).", "Our DFT code, r²SCAN single point with band energies, 4 runs (48 atoms): from 16 s (15 k-points, bands at 6 k-points) to 37 s (18 k-points, bands at 4 k-points) on 16 vCPUs, summing to 1.8 min.", "Our DFT code, HSE06 single point with band energies (48 atoms, 4 k-points, bands at 1 k-point): 5.2 min on 32 vCPUs (Intel Xeon).", "Our DFT code, r²SCAN DFPT Γ-point phonons, permittivity and Born charges with their ground state (48 atoms, 15 k-points, further k-points of its own for the field's response): 9.5 min on 16 vCPUs (Intel Xeon).", "pydefect, finite-size charge corrections, 30 runs: 2 to 3 s each on 4 vCPUs, summing to 66 s.", "Its runs, timed or not, include those on the perfect crystal, and the semilocal search for the defect's structures."]}}